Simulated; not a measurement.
{"formula": "Na2PtS2", "space_group": "Cmc2_1", "property": "Seebeck coefficient against doping and temperature", "of": {"carriers": "electrons"}, "method": {"name": "Boltzmann equation at a constant relaxation time, on r²SCAN's bands with spin–orbit coupling", "program": "The DFT code and BoltzTraP2 26.3.1", "known_error": "In our only tests with gaps over 1 eV in r²SCAN, on three oxides and TiCoSb, whose gaps reach 2.2 eV, it fell short of all 14 measured coefficients, typically by a third. Our checks add no k-points between the lines that a note describes, so a value can occasionally be off by several times what they show, above all where many bands cross near an edge, as in a supercell."}, "notes": ["Each mass is that of one parabolic band with as many electrons and the same conductivity or Seebeck coefficient.", "While one sign of carrier conducts, the coefficient depends on how the relaxation time changes with energy, and not on its length. The second set of values has scattering in proportion to the density of states, which in doped crystals missed measurements by more, nearly always falling short, and sometimes had the wrong sign.", "Doping only moves the Fermi level in the static crystal's bands, which is crude at 10²¹ per cm³. Phonon drag and polarons are left out, and whether the crystal can be so doped or so heated isn't calculated.", "The remaining notes are on the crystal's structure and ground state.", "The gap in r²SCAN is typically 20 to 30% too narrow, by our tests."], "caution": "Some of these results are doubtful; see the notes after them.", "values": {"net_doping_per_cm3": [1e+18, 1e+19, 1e+20, 1e+21], "seebeck_coefficient_microvolt_per_K": {"300 K": [-587, -390, -201, -65], "600 K": [-683, -485, -290, -123], "900 K": [-732, -541, -344, -163]}, "seebeck_coefficient_with_scattering_by_density_of_states_microvolt_per_K": {"300 K": [-531, -335, -154, -29], "600 K": [-624, -426, -233, -72], "900 K": [-678, -482, -287, -117]}, "seebeck_coefficient_by_axis_microvolt_per_K": {"a": {"300 K": [-588, -391, -203, -69], "600 K": [-688, -490, -295, -129], "900 K": [-739, -548, -352, -170]}, "b": {"300 K": [-586, -389, -200, -48], "600 K": [-663, -465, -268, -77], "900 K": [-682, -497, -299, -100]}, "c": {"300 K": [-582, -384, -195, -40], "600 K": [-660, -462, -265, -86], "900 K": [-693, -502, -305, -115]}}, "conductivity_over_relaxation_time_1e18_per_ohm_m_s": {"300 K": [0.04, 0.4, 4.0, 36], "600 K": [0.038, 0.38, 3.7, 34], "900 K": [0.035, 0.35, 3.5, 32]}, "conductivity_over_relaxation_time_by_axis_1e18_per_ohm_m_s": {"a": {"300 K": [0.098, 0.98, 9.7, 91], "600 K": [0.093, 0.93, 9.3, 88], "900 K": [0.09, 0.89, 8.9, 85]}, "b": {"300 K": [0.0051, 0.051, 0.51, 4.4], "600 K": [0.0045, 0.045, 0.44, 3.5], "900 K": [0.0037, 0.036, 0.35, 2.7]}, "c": {"300 K": [0.018, 0.18, 1.7, 13], "600 K": [0.015, 0.15, 1.5, 11], "900 K": [0.012, 0.12, 1.2, 9.3]}}, "undoped_seebeck_coefficient_microvolt_per_K": {"900 K": -395}, "undoped_seebeck_coefficient_with_scattering_by_density_of_states_microvolt_per_K": {"900 K": -693}, "undoped_seebeck_coefficient_by_axis_microvolt_per_K": {"a": {"900 K": -419}, "b": {"900 K": -43}, "c": {"900 K": -364}}, "undoped_conductivity_over_relaxation_time_1e18_per_ohm_m_s": {"900 K": 0.0045}, "undoped_conductivity_over_relaxation_time_by_axis_1e18_per_ohm_m_s": {"a": {"900 K": 0.011}, "b": {"900 K": 0.00061}, "c": {"900 K": 0.0016}}, "undoped_carriers_of_each_sign_per_cm3": {"900 K": 9.3e+16}, "fermi_level_above_the_conduction_band_bottom_eV": {"300 K": [-0.11, -0.05, 0.02, 0.16], "600 K": [-0.28, -0.16, -0.03, 0.15], "900 K": [-0.47, -0.29, -0.11, 0.12]}, "conductivity_mass_in_electron_masses": {"300 K": [0.7, 0.7, 0.71, 0.78], "600 K": [0.75, 0.75, 0.75, 0.82], "900 K": [0.81, 0.81, 0.81, 0.87]}, "seebeck_mass_in_electron_masses": {"300 K": [2.1, 2.1, 2.1, 2.2], "600 K": [2.2, 2.2, 2.2, 2.3], "900 K": [2.2, 2.2, 2.2, 2.3]}, "highest_power_factor_over_relaxation_time_1e10_W_per_m_K2_s": {"300 K": 18, "600 K": 52, "900 K": 86}, "doping_at_that_power_factor_per_cm3": {"300 K": 3e+20, "600 K": 9e+20, "900 K": 1e+21}, "seebeck_coefficient_at_that_power_factor_microvolt_per_K": {"300 K": -131, "600 K": -127, "900 K": -163}, "gap_of_these_bands_eV": 1.41}, "structure": {"cell": {"a": 3.56, "b": 10.368, "c": 10.844}, "sites": [["Na", "4a", 0, 0.0676, 0], ["Na", "4a", 0, 0.3282, 0.2156], ["Pt", "4a", 0, 0.3647, 0.8772], ["S", "4a", 0, 0.0506, 0.2593], ["S", "4a", 0, 0.2198, 0.4955]], "relaxed_in": "r²SCAN", "starting_structure": "a calculated one from the Materials Project"}, "ground_state": {"method": "r²SCAN", "program": "dft", "energy_above_hull_meV_per_atom": 0, "magnetic_order": "none"}, "notes_on_the_results": {"notes": ["The bands have a gap of 1.41 eV, against a gap of 1.42 eV without spin–orbit coupling.", "Within 0.3 eV of their bottom, the conduction bands have minima at a point near k = (0.25, 0.01, 0) (2 valleys) and at a point near k = (0.23, 0.01, 0.5) (2 valleys, 0.20 eV higher). Here k is in the reciprocal axes of the conventional cell. Valleys with a barrier of under 15 meV between them count as one. Where two bands cross, the interpolation can make the crossing look like a valley.", "The sums count the calculated bands' states within 1.2 eV of the band edges, with BoltzTraP2's limit on the Fermi function's argument (fd._FD_XMAX) set to 60. For the second set, our script finds the mean squared velocity at each energy in bins of 0.005 meV, on up to eight randomly shifted k-meshes.", "BoltzTraP2 interpolated the bands from 1,584 k-points that symmetry leaves distinct, and misses further points near the edges by about 1 meV. The crystal's lattice planes lie up to 10.8 Å apart, so each k-point near a band edge was put on a line of 16 across the zone, at right angles to those planes. As a check, the sums were repeated with lines of half as many, and with a Fourier series that is smoother from one line to the next, each time with other random shifts. That changes the given tables of Seebeck coefficients and conductivities by 5% or less, with a coefficient's size taken as at least 86 μV/K and at most 500.", "The undoped values hang on the gap, and the coefficient above all on the assumption that electrons and holes have the same relaxation time. At 900 K they hold only for a perfect crystal, since a real one's defects can outnumber so few carriers. At 300 and 600 K so few carriers cross the gap that they aren't given.", "The values without an axis are for grains of all orientations side by side. It can conduct under 5% as well along b as it does at best, so the coefficient there is of little use, and a few carriers of the other sign can set it.", "The highest power factor is sought among the dopings of 10¹⁷ to 10²¹ per cm³ that give the coefficient the carriers' own sign, and leave the Fermi level within 0.5 eV of the gap. At 900 K it is still rising at one of those limits."]}, "run_times": {"this_property": ["r²SCAN+SOC single point with band energies, 3 runs (10 atoms, 81 k-points): from 14 s (bands at 50 k-points) to 86 s (bands at 246 k-points) on 16 vCPUs, summing to 2.3 min.", "r²SCAN+SOC single point with band energies, 5 runs (10 atoms, 81 k-points): from 43 s to 2.5 min (both of those: bands at 215 k-points) on 16 vCPUs (Intel Xeon), summing to 7.1 min.", "BoltzTraP2, band interpolation and Boltzmann transport, 3 runs (10 atoms, 14 bands): from 24 s (837 irreducible k-points) to 39 s (1,584 irreducible k-points) on 4 vCPUs (AMD EPYC), summing to 1.7 min.", "BoltzTraP2, band interpolation and search for valleys (10 atoms, 14 bands, 514 irreducible k-points): 4 s on 4 vCPUs (AMD EPYC).", "Together these used 2.6 vCPU-hours."]}}